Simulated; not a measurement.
{"formula": "Y2MnNi3Ga4", "space_group": "P-4m2", "property": "altermagnetism and spin splitting", "method": {"name": "r²SCAN", "program": "dft", "known_error": "Its classing of a given order agreed with a second analysis for all 137 antiferromagnets in our tests, so it is as sure as the calculated order and structure."}, "notes": ["In the calculated order, spins are opposed in half of the Mn–Mn pairs at 4.00 Å and in all at 5.65 Å. The real crystal's pattern can be another.", "The remaining notes are on the crystal's structure and ground state.", "r²SCAN can give a metal moments that are too large, or that the real one lacks, and can choose the wrong order."], "structure": {"cell": {"a": 3.996, "c": 10.364}, "sites": [["Y", "2g", 0, 0.5, 0.2609], ["Mn", "1a", 0, 0, 0], ["Ni", "1b", 0.5, 0.5, 0], ["Ni", "2g", 0, 0.5, 0.6287], ["Ga", "1c", 0.5, 0.5, 0.5], ["Ga", "1d", 0, 0, 0.5], ["Ga", "2g", 0, 0.5, 0.855]], "relaxed_in": "r²SCAN", "starting_structure": "a calculated one from the Alexandria database"}, "values": {"is_altermagnet": false, "largest_spin_moment_within_a_sphere_μB": 3.66}, "ground_state": {"method": "r²SCAN", "program": "dft", "energy_above_hull_meV_per_atom": 64, "magnetic_order": "antiferromagnetic"}, "notes_on_the_results": {"notes": ["It isn't an altermagnet, since a translation takes one spin's atoms to the other's, which makes the two spins' bands the same at every k-point. None of the orders that were searched is one."]}}